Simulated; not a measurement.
{"formula": "V6AuSn", "space_group": "Pm-3", "property": "orbital make-up of the electronic states", "method": {"name": "r²SCAN, with Löwdin's projections of the states", "program": "our DFT code", "known_error": "In our tests on 61 crystals, our DFT code and VASP agreed within 0.05 eV on a centre and 1 point on a share nine times in ten, but another choice of orbitals often changes a share by 10 to 60% of itself, and typically moves a centre by 0.1 eV, or by 0.3 for an early metal's d and 0.7 for a metal's p."}, "notes": ["Our DFT code projects the states on free atoms' orbitals, made orthogonal by Löwdin's method, and our own script averages over energy, so counts and shares are approximate.", "A shell's centre is the mean energy of the middle 80% of its filled states, over all its element's atoms, and its marks are the means around their 10% and 90% points. Its count includes its share of the bonds, so a formally empty shell has one too.", "Energies are from the Fermi level, and states are counted down to −12 eV, or −17 for V 3d, Sn 5s and Sn 5p. A shell may have gaps between its marks, so its centre is a mean and needn't be a level. Weight in a distant band can pull a mark far out, and the centre too.", "Densities of states are of both spins, and are converged to about 5%, except beside narrow peaks and in dips. Those at the Fermi level are averaged over about 0.1 eV, so beside a steep edge they take in its tail.", "The rest of the states lies in shells that aren't named, such as most elements' outer s, or in no orbital, as between the atoms. Most metals' empty p shells aren't projected on, so their neighbours' counts and shares take in part of that weight.", "These states are calculated without spin–orbit coupling, which would split Au 5d and Sn 5p.", "The remaining notes are on the crystal's structure and ground state.", "r²SCAN can give a metal moments that are too large, or that the real one lacks, and can choose the wrong order."], "caution": "The crystal's structure or ground state is in some doubt; see the notes after the results.", "values": {"filled_shells": {"V 3d": {"electrons_per_atom": 4.0, "centre_eV": -1.4, "lower_mark_eV": -3.8, "upper_mark_eV": -0.3}, "Au 5d": {"electrons_per_atom": 9.4, "centre_eV": -5.62, "lower_mark_eV": -5.8, "upper_mark_eV": -4.3}, "Sn 5s": {"electrons_per_atom": 1.3, "centre_eV": -8.65, "lower_mark_eV": -9.4, "upper_mark_eV": -5.0}, "Sn 5p": {"electrons_per_atom": 3.3, "centre_eV": -3.47, "lower_mark_eV": -5.3, "upper_mark_eV": -1.3}}, "states_at_the_fermi_level_per_eV_per_atom": 1.06, "mean_states_per_eV_per_atom_in_ranges_from_the_fermi_level": {"−1.5 to 0 eV": 1.38, "−0.3 to 0 eV": 1.18, "0 to 0.3 eV": 0.61, "0 to 1.5 eV": 0.81}, "shares_at_the_fermi_level_percent": {"V 3d": 86, "Sn 5p": 3, "Au 5d": 2, "the rest": 9}, "states_at_the_fermi_level_per_eV_per_atom_of_its_element": {"V 3d": 1.2, "Au 5d": 0.2, "Sn 5s": 0.016, "Sn 5p": 0.25}}, "structure": {"cell": {"a": 4.955}, "sites": [["V", "6f", 0.2459, 0, 0.5], ["Au", "1a", 0, 0, 0], ["Sn", "1b", 0.5, 0.5, 0.5]], "relaxed_in": "r²SCAN", "starting_structure": "a calculated one from the Open Quantum Materials Database"}, "ground_state": {"method": "r²SCAN", "program": "our DFT code", "energy_above_hull_meV_per_atom": 19, "magnetic_order": "antiferromagnetic"}, "notes_on_the_results": {"notes": ["Within 1.5 eV of the Fermi level the density of states, per eV and atom and averaged over about 0.1 eV, is highest (2.09) at −1.30 eV. It stays above half of that from −1.78 to −0.93 eV, which reaches beyond those 1.5 eV. Within 1.5 eV of the Fermi level it is lowest (0.11) at +0.60 eV.", "The remaining notes are on the crystal's structure and ground state.", "In its magnetic order, a distortion strains the crystal by up to 1.4% and shifts atoms by up to 0.04 Å, which is averaged out in the structure that is given."]}, "run_times": {"this_property": ["Our DFT code, r²SCAN single point with density of states (8 atoms, 7×7×7 k-mesh, 13×13×13 k-mesh for the density of states, spin-polarised): 82 s on 16 vCPUs (AMD EPYC)."]}}